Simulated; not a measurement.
{"material": "amorphous Si₈₀Zn₂₀ oxide", "family": "silicate glasses and oxynitrides", "design": {"base": "Si", "second": "Zn", "second_percent": 20, "third": null, "third_percent": 0, "fourth": null, "fourth_percent": 0, "nitrogen": 0}, "nominal_atomic_percent": {"O": 64.29, "Si": 28.57, "Zn": 7.14}, "method": "One cell of this glass, which learned potentials quenched from the melt and DFT then relaxed. One cell's values scatter about the glass's. Springs kept the hot anions from pairing. So fast a quench leaves more disorder than a real glass has, and the composition may really crystallise or unmix. VASP then calculated the cells in r²SCAN+rVV10 at one k-point, without spin. A cell counts as relaxed if no force is over 0.15 eV/Å. A learned potential proposes how the ions follow a strain or a field, and directions in which it slides are pinned. That can leave one cell's modulus a fifth too high. The moduli are Voigt's averages, an upper bound. Neighbours are counted within 1.32 times the cation's usual distance to its three nearest anions, and their means are over the cations. The mean bond length averages each kind of bond's median. The formation energy is from the elements' crystals and molecules, whose runs had their own cutoff and k-meshes, with no correction. The electrons' responses are plain r²SCAN's. The spectrum is of independent electrons on a finer mesh, with the empty bands raised by HSE06's shift. Tauc's line is fitted where α is 30,000 to 200,000 per cm, and no gap is given where it ends well below the cells' lowest transitions. The index is at 633 nm, from ε∞ in a finite field, with that spectrum's dispersion.", "check_against_measurements": {"summary": "Against measurements on dense films and bulk glasses of oxides and oxynitrides, this method's mean error, and its root-mean-square error in a change, were: density 1% low and 5% (45 cases); Young's modulus 18% low and 21% (29 cases); index 1% high and 3% (34 cases); dielectric constant κ 3% low and 37% (76 cases); Tauc gap 13% low and 23% (31 cases, and 1 with no value). Over amorphous materials of all sorts, they were 1% high and 2% for 50 bond lengths, and 1% high and 13% for 53 coordination numbers. No formation energy or thermal conductivity was compared.", "properties": {"density": {"bar": "met", "least_change_taken_as_resolved": "12%"}, "Young's modulus": {"bar": "missed, with an error in a change of 21% (23% among films), against a bar of 11% and 64% for predicting no change", "least_change_taken_as_resolved": "26%"}, "refractive index": {"bar": "missed, with an error in a change of 4.1% among films, against a bar of 3.5% and 19% for predicting no change", "least_change_taken_as_resolved": "7%"}, "dielectric constant κ": {"bar": "missed, with an error in a change of 37% (45% among films), against a bar of 15% and 90% for predicting no change", "least_change_taken_as_resolved": "57%"}, "Tauc gap": {"bar": "missed, with an error in a change of 23%, against a bar of 9% and 39% for predicting no change", "least_change_taken_as_resolved": "26%"}, "mean bond length": {"bar": "missed, with an error in a change of 2.7% among films, against a bar of 2% and 22% for predicting no change", "least_change_taken_as_resolved": "4%"}, "mean coordination number": {"bar": "missed, with an error in a change of 13% (15% among films), against a bar of 10% and 69% for predicting no change", "least_change_taken_as_resolved": "17%"}}}, "atoms_in_the_cell": {"O": 63, "Si": 28, "Zn": 7}, "density_g_per_cm3": 2.729, "youngs_modulus_gpa": 71.274, "mean_coordination": 3.914, "mean_bond_length_angstrom": 1.679, "formation_energy_ev_per_atom": -2.768, "bulk_modulus_gpa": 46.813, "shear_modulus_gpa": 28.596, "failures": [], "structure_from_the_learned_potential": {"cubic_cell_side_angstrom": 11.177, "positions_angstrom": {"O": [[3.362, 10.604, 7.369], [5.718, 1.01, 9.852], [0.216, 6.419, 7.054], [10.336, 6.983, 4.757], [7.867, 5.508, 0.517], [0.694, 4.87, 4.967], [6.846, 10.892, 4.653], [1.749, 7.289, 5.02], [2.806, 1.856, 7.983], [9.98, 0.234, 6.118], [8.818, 2.525, 6.56], [9.643, 8.089, 0.485], [10.108, 4.548, 8.406], [6.172, 6.777, 7.351], [10.167, 2.039, 1.331], [5.979, 7.146, 10.712], [1.53, 4.06, 8.376], [8.485, 9.865, 10.12], [2.39, 6.438, 9.58], [3.271, 0.081, 9.916], [1.623, 8.545, 8.066], [6.647, 2.314, 5.119], [8.023, 4.161, 2.868], [3.288, 6.856, 7.02], [1.194, 2.356, 4.448], [2.737, 4.266, 3.39], [10.52, 6.87, 9.498], [11.143, 3.214, 10.365], [8.68, 8.919, 4.235], [5.913, 4.667, 10.103], [11.049, 2.185, 7.815], [3.691, 9.039, 5.365], [0.903, 6.968, 0.501], [2.839, 0.982, 2.921], [7.647, 10.063, 7.578], [4.152, 8.182, 9.03], [10.152, 4.668, 1.299], [1.225, 3.286, 1.475], [5.286, 9.693, 10.711], [4.522, 0.442, 0.993], [8.81, 6.627, 2.708], [9.076, 0.711, 8.568], [4.19, 4.0, 8.28], [2.81, 3.7, 6.032], [3.535, 7.742, 0.359], [2.803, 5.256, 0.837], [3.851, 2.919, 1.464], [0.285, 0.359, 3.008], [1.081, 11.053, 8.589], [7.69, 6.645, 5.092], [6.462, 2.257, 7.725], [4.335, 6.597, 4.627], [7.518, 9.495, 1.368], [5.45, 1.478, 3.112], [9.928, 10.604, 1.067], [10.231, 9.443, 8.141], [5.465, 5.428, 1.526], [8.801, 0.732, 3.063], [0.464, 9.114, 10.31], [7.162, 4.537, 6.552], [4.496, 0.522, 5.376], [8.78, 6.542, 7.464], [1.974, 11.051, 5.078]], "Si": [[0.556, 9.541, 8.759], [8.898, 10.241, 8.622], [2.831, 3.439, 7.641], [3.309, 7.45, 5.471], [6.294, 5.655, 0.177], [10.937, 3.349, 0.788], [10.13, 0.62, 2.118], [8.709, 5.224, 1.88], [1.536, 0.879, 3.877], [4.77, 8.188, 10.536], [8.868, 7.311, 4.177], [3.376, 10.571, 5.755], [8.838, 9.511, 0.503], [10.188, 6.129, 8.105], [2.621, 0.347, 8.467], [5.844, 0.958, 4.609], [7.274, 2.948, 6.519], [0.072, 3.475, 8.769], [10.938, 7.723, 10.803], [9.786, 1.376, 7.198], [2.813, 7.511, 8.415], [7.435, 6.163, 6.619], [4.147, 1.474, 2.139], [4.713, 0.015, 10.65], [2.407, 6.6, 0.04], [1.867, 3.802, 4.717], [2.646, 3.961, 1.778], [0.463, 6.407, 5.451]], "Zn": [[5.513, 2.929, 9.361], [4.958, 6.003, 3.102], [8.135, 2.435, 3.27], [5.277, 5.575, 8.378], [8.531, 10.252, 5.676], [6.713, 0.434, 8.275], [7.64, 10.145, 3.067]]}}, "structure_relaxed_by_dft": {"cubic_cell_side_angstrom": 11.107, "positions_angstrom": {"O": [[3.37, 10.545, 7.403], [5.648, 1.032, 9.774], [0.226, 6.417, 7.002], [10.282, 6.964, 4.702], [7.864, 5.399, 0.499], [0.683, 4.833, 4.93], [6.776, 10.801, 4.638], [1.762, 7.248, 4.943], [2.802, 1.876, 7.958], [9.975, 0.244, 6.015], [8.8, 2.53, 6.476], [9.488, 8.03, 0.455], [10.024, 4.533, 8.324], [6.111, 6.805, 7.24], [10.102, 1.992, 1.312], [6.004, 7.137, 10.784], [1.53, 4.09, 8.306], [8.383, 9.834, 10.02], [2.262, 6.381, 9.568], [3.185, 0.14, 9.933], [1.655, 8.513, 8.051], [6.634, 2.301, 5.084], [8.028, 4.139, 2.904], [3.201, 6.722, 6.975], [1.17, 2.312, 4.425], [2.742, 4.201, 3.366], [10.446, 6.829, 9.446], [11.071, 3.183, 10.274], [8.653, 8.905, 4.131], [5.869, 4.693, 10.026], [11.032, 2.202, 7.709], [3.711, 8.962, 5.405], [0.849, 6.961, 0.574], [2.813, 0.927, 2.909], [7.588, 10.036, 7.476], [4.195, 7.871, 8.971], [10.147, 4.624, 1.306], [1.247, 3.203, 1.443], [5.216, 9.628, 10.503], [4.551, 0.359, 1.028], [8.776, 6.605, 2.641], [9.077, 0.714, 8.473], [4.189, 4.033, 8.209], [2.82, 3.666, 5.975], [3.489, 7.715, 0.365], [2.779, 5.233, 0.861], [3.842, 2.855, 1.413], [0.264, 0.297, 3.003], [1.043, 11.005, 8.533], [7.637, 6.648, 5.002], [6.45, 2.268, 7.678], [4.356, 6.528, 4.627], [7.347, 9.455, 1.315], [5.399, 1.485, 3.123], [9.79, 10.51, 1.076], [10.158, 9.356, 8.062], [5.47, 5.306, 1.551], [8.718, 0.723, 3.079], [0.424, 9.076, 10.265], [7.143, 4.549, 6.471], [4.459, 0.538, 5.402], [8.718, 6.559, 7.389], [1.959, 10.944, 5.093]], "Si": [[0.54, 9.484, 8.708], [8.836, 10.187, 8.528], [2.833, 3.453, 7.588], [3.309, 7.375, 5.453], [6.29, 5.602, 0.204], [10.887, 3.29, 0.772], [10.036, 0.591, 2.124], [8.7, 5.17, 1.875], [1.511, 0.824, 3.876], [4.756, 8.099, 10.488], [8.83, 7.298, 4.101], [3.363, 10.49, 5.785], [8.69, 9.454, 0.474], [10.114, 6.119, 8.038], [2.583, 0.38, 8.455], [5.792, 0.953, 4.608], [7.258, 2.965, 6.476], [0.079, 3.479, 8.686], [10.825, 7.684, 10.761], [9.775, 1.38, 7.106], [2.757, 7.382, 8.378], [7.379, 6.179, 6.533], [4.119, 1.423, 2.127], [4.664, 0.022, 10.582], [2.344, 6.575, 0.088], [1.853, 3.756, 4.681], [2.65, 3.906, 1.757], [0.473, 6.379, 5.396]], "Zn": [[5.489, 2.956, 9.295], [5.016, 5.928, 3.125], [8.063, 2.423, 3.376], [5.217, 5.65, 8.338], [8.512, 10.216, 5.578], [6.616, 0.427, 8.196], [7.517, 10.092, 3.016]]}}, "run_times": ["melt and quench on the learned potential PET-MAD-S 1.6 (with VASP's single points, to correct its pressure), 6 runs (98 to 101 atoms): 7,512 to 8,126 s each on 4 vCPUs (AMD EPYC).", "r²SCAN+rVV10 relaxation in VASP, 6 runs (98 to 101 atoms): 575 to 4,090 s each on 16 vCPUs (AMD EPYC, Intel Xeon).", "r²SCAN response to a field in VASP, 4 runs (98 to 101 atoms): 1,590 to 2,271 s each on 16 vCPUs (AMD EPYC).", "r²SCAN response to a field in VASP (again, by damped steps, as the Born charges had missed their sum rule), 4 runs (98 to 101 atoms): 1,680 to 2,824 s each on 16 vCPUs (AMD EPYC, Intel Xeon).", "r²SCAN+rVV10 force constants in VASP, 4 runs (98 to 101 atoms): 867 to 1,365 s each on 16 vCPUs (AMD EPYC, Intel Xeon).", "r²SCAN+rVV10 elastic constants in VASP, 6 runs (98 to 101 atoms): 1,898 to 3,241 s each on 16 vCPUs (AMD EPYC, Intel Xeon).", "HSE06 levels in VASP, 4 runs (98 to 101 atoms): 171 to 245 s each on 16 vCPUs (AMD EPYC, Intel Xeon).", "r²SCAN optical spectrum in VASP, 4 runs (98 to 101 atoms): 456 to 879 s each on 16 vCPUs (AMD EPYC, Intel Xeon)."]}